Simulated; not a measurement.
{"what": "The passage of one Sn atom through monolayer 1T-HfSe₂ with two Se vacancies, one in each face and as close as they can be.", "series": ["Metals through monolayer 1T-HfSe₂ with two Se vacancies, one in each face and as close as they can be (the metal changes)", "Sn through openings in monolayer 1T-HfSe₂ (the opening changes)", "Sn through sheets with two chalcogen vacancies, one in each face and as close as they can be (the sheet changes)"], "method": "Plane-wave PAW DFT in our DFT code, with a smooth cutoff about 450 eV, Gaussian smearing of 0.01 eV, a dipole correction and a search for lower electronic states at each minimum and top. Structures, and every value that names no other method, are from r²SCAN+rVV10 on Γ alone, at its own lattice constant. The values of HSE06+rVV10, rev-vdW-DF2, RPBE are single points at those structures, and not their own minima or saddles. HSE06's rVV10 has our DFT code's own fitted damping. RPBE has no dispersion. VASP 6.6.1 repeated r²SCAN+rVV10's single points with its own PAW datasets, at 600 eV. Each value under energies includes the change that r²SCAN+rVV10 gave on a Γ-centred 3×3 k-mesh. The periodic cell is neutral, with one guest, and the sheet free-standing, with no substrate, metal film or field. Energies are static, with no zero-point or thermal terms, and with collinear spin and no spin–orbit coupling.", "search": "The learned potential PET-MAD-S 1.6 proposed the structures: it dropped the atom on up to ten spots of each face (or of one, where they're alike) and put it at 16 random places in the sheet, all within 3.5 Å of the defect's middle, and relaxed 3 ways through, of which 1 had its minima relaxed in DFT. The minima and tops given here were then relaxed in r²SCAN+rVV10, with every atom free and the cell fixed, the tops by a climbing elastic band. The atom was also dropped into the widest channel in r²SCAN+rVV10 itself. The path is the lowest over all those hops, which may be joined through copies by symmetry. Hops that looked far lower than the highest weren't climbed. No search was made for a path on which one of the sheet's atoms goes on in the guest's place, so a lower route may exist. Bands were split at their relaxed dips, which then count as stops. The landings and the path were chosen on the coarser k-mesh. In choosing the deepest minimum, two more within 0.15 eV of the lowest were also compared on the finer one.", "lab_check": "The barriers are unchecked, as we found no measured one for a metal's passage through a known opening. Against related measurements, mostly on supported sheets or bulk crystals, r²SCAN+rVV10 missed two of our marks. Taking a top under the free atom's energy plus 0.3 eV as passable, it gave 4 of 5 reported outcomes (3 of them inferred with DFT's help), but not the only one that was blocked, Au at bilayer silica. For K on graphene it gave a binding 46% (0.46 eV) stronger, and a height just over 7% lower, than those on graphite, against marks of 25% and 7%. It met our marks on 6 bond lengths in graphene's holes (1.2% off on average; 4 are EXAFS fits of N-doped carbon powders) and on adatoms' sites and magnetism (5 of 6 right, but not Co's site).", "known_errors": "The search can miss a lower path or minimum. A second one, with other random starts and twice the effort, moved 5 of 58 random cases' barriers by over 0.1 eV: one down by 0.4 eV (53%), and four up by 8 to 14%. Another learned potential led DFT to a barrier over 0.1 eV lower in 2 of 27 (by 4 to 5%), and to such a deeper minimum in 1 of 28 (by 7% of its binding). Cells about twice as large moved 10 barriers by 0.05 eV on average (1.5% of their mean, but 45% of the smallest), and their binding energies by up to 7%, though the cases that depend most on the k-mesh weren't among them. In 4 cases VASP, on the same structures, differed by up to 0.02 eV in the barrier (at most 8%) and up to 0.13 eV in the binding energy (29% of that one).", "definitions": "A minimum counts if the guest has pulled none of the sheet's atoms from its place and lies within 4.3 Å of the defect's axis, or else only where no other was found. A landing is the lowest such one that an atom dropped from that side relaxed into, which can lie within the sheet, or at which the proposed paths stopped at over 2.1 Å from the middle on that side, if the way from there has the same top. A barrier is the path's top over that landing, so it leaves out the energy to get away again afterwards. The binding energy is the free atom's and the empty sheet's, less that of the deepest minimum that counts, which needn't lie on the path. A height is over the sheet's middle plane, as that lies about the atom. The solid metal is β-Sn. Where the atom slides on from such a landing, over humps of under 0.1 eV, to a minimum that still lies over 0.2 Å on its side, that is the landing instead.", "doubts": ["Some of these results are doubtful; see the notes after them."], "empty_sheet": {"cell": "Hf16Se30", "unstrained_lattice_constant_A": 3.755, "faces_are_alike": true, "widest_straight_channel_radius_to_the_nuclei_A": 2.28, "cell_moment_muB": {"r²SCAN+rVV10": 2.0, "HSE06+rVV10": 2.0, "rev-vdW-DF2": 2.0, "RPBE": 2.0, "r²SCAN+rVV10 in VASP": 2.0}, "about_the_moments": "On the finer k-mesh r²SCAN+rVV10 gives the cell 1.78 μB, so these moments, and the splitting of any levels, come partly from the coarser one.", "highest_filled_and_lowest_empty_level_from_the_upper_vacuum_eV": {"r²SCAN+rVV10": [-4.89, -4.8], "HSE06+rVV10": [-4.94, -4.68]}, "about": "This is the lowest form that was found from starts near the plain cut. One whose atoms have hopped to other sites could be lower.", "largest_move_as_the_opening_relaxed_A": 0.4}, "free_atom_moment_muB": {"r²SCAN+rVV10": 2.0, "HSE06+rVV10": 2.0, "rev-vdW-DF2": 2.0, "RPBE": 2.0, "r²SCAN+rVV10 in VASP": 2.0}, "outcome": "From above the atom can stop at a height of 2.0 Å, but a way that never rises more than 0.1 eV above that leads on to a minimum that is 0.07 eV lower, in r²SCAN+rVV10 on the coarser k-mesh. So that minimum is taken as the landing. In r²SCAN+rVV10 the cell's moment is 2 μB at the upper landing and 0 at the top, so the barrier assumes that the spin changes freely on the way. In r²SCAN+rVV10 the opening holds the atom 1.6 eV more tightly than the perfect sheet does, so getting away costs more than passing.", "energies": {"barrier_from_above_eV": {"r²SCAN+rVV10": 0.41, "HSE06+rVV10": 0.43, "rev-vdW-DF2": 0.22, "RPBE": 0.31, "r²SCAN+rVV10 in VASP": 0.41}, "binding_energy_eV": {"r²SCAN+rVV10": 3.56, "HSE06+rVV10": 3.73, "rev-vdW-DF2": 3.21, "RPBE": 2.44, "r²SCAN+rVV10 in VASP": 3.52}, "top_over_the_free_atom_eV": {"r²SCAN+rVV10": -3.15, "HSE06+rVV10": -3.3, "rev-vdW-DF2": -2.99, "RPBE": -2.13, "r²SCAN+rVV10 in VASP": -3.11}, "deepest_minimum_over_the_solid_metal_eV": {"r²SCAN+rVV10": -0.17}, "top_over_the_solid_metal_eV": {"r²SCAN+rVV10": 0.24}, "deepest_minimum_over_an_adatom_on_the_perfect_sheet_eV": {"r²SCAN+rVV10": -1.62, "HSE06+rVV10": -1.77, "rev-vdW-DF2": -0.97, "RPBE": -0.82}, "top_over_an_adatom_on_the_perfect_sheet_eV": {"r²SCAN+rVV10": -1.21, "HSE06+rVV10": -1.34, "rev-vdW-DF2": -0.75, "RPBE": -0.51}}, "agreement": {"barrier_from_above": "The 4 functionals span 0.21 eV (51% of r²SCAN+rVV10's value), and agree on the sign.", "binding_energy": "The 4 functionals span 1.29 eV (36% of r²SCAN+rVV10's value), and agree on the sign.", "top_over_the_free_atom": "The 4 functionals span 1.17 eV (37% of r²SCAN+rVV10's value), and agree on the sign."}, "rates": {"about": "log₁₀ of the passages a second of an atom at the upper landing, by Arrhenius's law with an assumed, and not calculated, attempt frequency of 10¹³ per second. It leaves out getting away on the far side, and the atom's leaving by easier ways.", "at_100_C": {"r²SCAN+rVV10": 7.5, "HSE06+rVV10": 7.2, "rev-vdW-DF2": 10.0, "RPBE": 8.8, "spread_in_decades": 2.8}, "at_400_C": {"r²SCAN+rVV10": 9.9, "HSE06+rVV10": 9.8, "rev-vdW-DF2": 11.4, "RPBE": 10.7, "spread_in_decades": 1.6}}, "landing_from_above": {"height_A": 1.89, "nearest_neighbours_A": {"Hf": [2.81, 2.91, 2.91]}, "guest_hirshfeld_moment_muB": 0.44, "guest_bader_charge_e": -0.73, "largest_move_of_a_sheet_atom_A": 0.65, "cell_moment_muB": {"r²SCAN+rVV10": 2.0, "HSE06+rVV10": 2.0, "rev-vdW-DF2": 2.0, "RPBE": 2.0, "r²SCAN+rVV10 in VASP": 2.0}, "about_the_moments": "On the finer k-mesh r²SCAN+rVV10 gives the cell 0.89 μB, so these moments, and the splitting of any levels, come partly from the coarser one.", "highest_filled_and_lowest_empty_level_from_the_upper_vacuum_eV": {"r²SCAN+rVV10": [-5.01, -4.85], "HSE06+rVV10": [-5.07, -4.74]}}, "top_of_the_path": {"height_A": 1.44, "nearest_neighbours_A": {"Hf": [2.77, 2.8, 3.04]}, "guest_hirshfeld_moment_muB": 0.27, "guest_bader_charge_e": -0.57, "largest_move_of_a_sheet_atom_A": 0.47, "cell_moment_muB": {"r²SCAN+rVV10": 0.0, "HSE06+rVV10": 2.0, "rev-vdW-DF2": 0.0, "RPBE": 0.0, "r²SCAN+rVV10 in VASP": 0.0}, "about_the_moments": "On the finer k-mesh r²SCAN+rVV10 gives the cell 0.43 μB, so these moments, and the splitting of any levels, come partly from the coarser one.", "highest_filled_and_lowest_empty_level_from_the_upper_vacuum_eV": {"r²SCAN+rVV10": [-5.0, -4.85], "HSE06+rVV10": [-5.05, -4.74]}, "energy_of_bending_the_sheet_alone_eV": 0.64}, "path": {"about": "From above to below, in r²SCAN+rVV10, without the finer mesh. Energies count from the landing from above, and the images' include the smearing's entropy.", "steps": [{"minimum_eV": 0.0, "height_A": 1.89, "nearest_neighbours_A": {"Hf": [2.81, 2.91, 2.91]}}, {"hop": "climbed", "top_eV": 0.21, "images_height_A": [1.85, 1.44, 1.15, 1.0], "images_eV": [0.01, 0.21, 0.06, 0.0], "images_cell_moment_muB": [2.0, 2.0, 2.0, 2.0]}, {"minimum_eV": 0.0, "height_A": 1.0, "nearest_neighbours_A": {"Hf": [2.72, 2.84, 3.02]}}, {"hop": "climbed", "top_eV": 0.11, "images_height_A": [1.0, 0.62, -0.0, -0.41, -0.79, -1.0], "images_eV": [0.0, 0.06, 0.11, 0.08, 0.03, 0.0], "images_cell_moment_muB": [2.0, 2.0, 2.0, 2.0, 2.0, 2.0]}, {"minimum_eV": 0.0, "height_A": -1.0, "nearest_neighbours_A": {"Hf": [2.72, 2.84, 3.02]}}, {"hop": "a copy of another by symmetry", "top_eV": 0.21, "images_height_A": [-1.0, -1.15, -1.44, -1.85], "images_eV": [0.0, 0.06, 0.21, 0.01], "images_cell_moment_muB": [2.0, 2.0, 2.0, 2.0]}, {"minimum_eV": 0.0, "height_A": -1.89, "nearest_neighbours_A": {"Hf": [2.81, 2.91, 2.91]}}], "crosses_this_far_from_the_axis_A": 0.0}, "structures": {"about": "Cartesian positions in Å, from r²SCAN+rVV10, of the guest and of 24 of the sheet's atoms about its way.", "cell": [[15.019, 0.0, 0.0], [-7.51, 13.007, 0.0], [0.0, 0.0, 17.0]], "empty": ["Hf -1.10 1.91 0.00", "Hf -2.87 4.96 0.00", "Se -0.92 3.84 1.60", "Se -2.86 2.72 -1.60", "Hf 2.87 -4.96 0.00", "Hf 1.10 -1.91 0.00", "Se 2.86 -2.72 1.60", "Se 0.92 -3.84 -1.60", "Hf 3.10 1.79 -0.24", "Se 4.64 0.57 1.47", "Se 2.68 -0.51 -1.49", "Hf 0.95 4.90 -0.06", "Se 2.81 3.73 1.47", "Se 0.90 2.58 -1.49", "Se -0.95 5.95 -1.60", "Hf 4.72 -1.63 -0.06", "Se 4.85 2.80 -1.69", "Hf -4.72 1.63 0.06", "Se -2.68 0.51 1.49", "Se -4.64 -0.57 -1.47", "Hf -0.95 -4.90 0.06", "Hf -3.10 -1.79 0.24", "Se -0.90 -2.58 1.49", "Se -2.81 -3.73 -1.48"], "landing_from_above": ["Sn 0.82 0.47 2.00", "Hf -0.96 1.98 0.27", "Hf -2.85 4.94 -0.12", "Se -0.97 4.05 1.67", "Se -2.74 2.66 -1.54", "Hf 2.85 -4.94 -0.12", "Hf 1.23 -1.83 0.27", "Se 3.03 -2.87 1.67", "Se 0.93 -3.70 -1.54", "Hf 2.63 1.52 0.13", "Se 4.72 0.51 1.57", "Se 2.76 -0.59 -1.47", "Hf 0.98 4.92 -0.03", "Se 2.80 3.83 1.57", "Se 0.87 2.69 -1.48", "Se -0.91 5.95 -1.64", "Hf 4.75 -1.61 -0.03", "Se 4.62 2.66 -1.52", "Hf -4.72 1.65 -0.01", "Se -2.74 0.52 1.52", "Se -4.59 -0.58 -1.50", "Hf -0.93 -4.91 -0.01", "Hf -3.07 -1.78 0.27", "Se -0.92 -2.64 1.52", "Se -2.79 -3.68 -1.50"], "top_of_the_path": ["Sn 0.62 0.39 1.52", "Hf -0.99 2.07 -0.04", "Hf -2.86 4.96 -0.15", "Se -0.92 4.01 1.54", "Se -2.89 2.73 -1.70", "Hf 2.86 -4.99 -0.03", "Hf 1.17 -2.10 0.42", "Se 3.08 -2.91 1.81", "Se 0.89 -3.80 -1.53", "Hf 2.87 1.75 -0.01", "Se 4.67 0.59 1.58", "Se 2.62 -0.62 -1.24", "Hf 0.96 4.98 -0.14", "Se 2.78 3.85 1.53", "Se 0.95 2.74 -1.61", "Se -0.94 6.01 -1.69", "Hf 4.70 -1.61 0.07", "Se 4.69 2.70 -1.57", "Hf -4.64 1.63 -0.04", "Se -2.66 0.55 1.43", "Se -4.60 -0.61 -1.51", "Hf -0.95 -4.92 0.01", "Hf -3.05 -1.78 0.27", "Se -1.03 -2.81 1.66", "Se -2.79 -3.69 -1.51"]}, "notes_on_the_results": {"doubts": ["The finer k-mesh moved r²SCAN+rVV10's binding energy from 3.02 to 3.56 eV, so it probably depends on the cell's size too. On that mesh the guest leaves a band partly filled, which at this coverage costs an energy that a lone atom wouldn't pay.", "The finer k-mesh moved r²SCAN+rVV10's barrier from 0.21 to 0.41 eV, so it probably depends on the cell's size too. On that mesh the guest leaves a band partly filled, which at this coverage costs an energy that a lone atom wouldn't pay."]}, "run_times": ["relaxation with r²SCAN+rVV10 in our DFT code (3 atoms): 8 s on 8 vCPUs (AMD EPYC).", "starting structures, relaxed by the learned potential PET-MAD-S 1.6 (46 atoms): 51 s on 4 vCPUs (AMD EPYC).", "r²SCAN+rVV10 relaxations in our DFT code, with searches for lower electronic states, 21 runs (46 to 47 atoms): 120 to 891 s each on 16 vCPUs (AMD EPYC, AMD EPYC 9755, Intel Xeon).", "a search for resting places and paths, by the learned potential PET-MAD-S 1.6 (47 atoms): 224 s on 8 vCPUs (Intel Xeon).", "r²SCAN+rVV10 climbing elastic band in our DFT code, with a search for lower electronic states at its top, 4 runs (47 atoms): 1,382 to 2,711 s each on 16 vCPUs (AMD EPYC, Intel Xeon).", "single points in our DFT code, with searches for lower electronic states, by r²SCAN+rVV10, rev-vdW-DF2, RPBE, 6 runs (1 to 47 atoms): 136 to 1,588 s each on 16 vCPUs (AMD EPYC, Intel Xeon, Intel Xeon 6975P-C).", "HSE06+rVV10 single point in our DFT code, started from r²SCAN+rVV10's, with searches for lower electronic states, 2 runs (47 atoms): 35 to 51 s each on one H100.", "single points in our DFT code, with searches for lower electronic states, by r²SCAN+rVV10 (46 atoms): 265 s on 16 vCPUs (AMD EPYC).", "HSE06+rVV10 single point in our DFT code, started from r²SCAN+rVV10's, with searches for lower electronic states, 2 runs (1 to 46 atoms): 23 to 49 s each on one H200.", "r²SCAN+rVV10 relaxation of the solid metal in our DFT code (2 atoms): 20 s on 8 vCPUs (AMD EPYC)."]}